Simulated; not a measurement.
{"formula": "Fe3Co", "space_group": "P4/mmm", "property": "electric field gradients and quadrupole couplings", "method": {"name": "r²SCAN", "program": "dft", "known_error": "In our tests on 74 crystals, none a known magnet or with a U, 83 quadrupole couplings lay typically 10% from the measured ones, but small ones can be far off, and in four salts with nearly degenerate d orbitals Fe's Mössbauer splittings were mostly 1.6 to 3 times too large."}, "notes": ["The gradients are for atoms at rest. Vzz is the tensor's principal value of largest size. A coupling is the size of eQVzz/h, for the isotope's tabulated quadrupole moment Q (Stone, IAEA, INDC(NDS)-0833, 2021). A site's number counts its element's sites in the structure's order.", "The gradients are those of the magnetic state, whose order, uneven filling of the orbitals or slight distortion can give a site a gradient or an asymmetry that the structure's symmetry forbids. Where it makes a site's atoms differ, the largest is given. An NQR line leaves out the hyperfine field of that order, which would split it.", "The remaining notes are on the crystal's structure and ground state.", "r²SCAN puts the magnetic metals Cr, Fe and Co too low in energy beside many of their compounds, so one that has been made can seem unstable, most of all where that element is among its competing phases.", "r²SCAN can give a metal moments that are too large, or that the real one lacks, and can choose the wrong order."], "caution": "Some of these results are doubtful; see the notes after them.", "values": {"sites": {"Fe1": {"Vzz_1e21_V_per_m2": -1.03, "asymmetry": 0.0}, "Fe2": {"Vzz_1e21_V_per_m2": 1.94, "asymmetry": 0.89}, "Co": {"Vzz_1e21_V_per_m2": 0.99, "asymmetry": 0.0, "Vzz_axis": "along c", "isotope": "59Co", "quadrupole_coupling_size_MHz": 10.1, "highest_NQR_line_MHz": 2.16}}}, "structure": {"cell": {"a": 4.022, "c": 2.834}, "sites": [["Fe", "1a", 0, 0, 0], ["Fe", "2e", 0, 0.5, 0.5], ["Co", "1c", 0.5, 0.5, 0]], "relaxed_in": "r²SCAN", "starting_structure": "a calculated one from the Materials Project"}, "ground_state": {"method": "r²SCAN", "program": "dft", "energy_above_hull_meV_per_atom": 5, "magnetic_order": "ferromagnetic"}, "notes_on_the_results": {"notes": ["By Löwdin's projections, Co's d orbitals hold 7.78 electrons, and dxy + dx²−y² − (dxz + dyz)/2 − dz² is 0.00, with z along the axis of Vzz. These counts move charge from anions to cations, so they compare only between sites with like neighbours, and to about 0.03 electron. A positive imbalance makes Vzz more positive, but uneven p orbitals, which aren't counted, often outweigh it.", "At Fe1 and Fe2, a coarser mesh of k-points may change the gradient by up to a quarter, or by 0.04 × 10²¹ V/m² where it is small.", "Where the asymmetry is near 1, Vzz's sign and axis say little."]}, "run_times": {"this_property": ["r²SCAN single point with electric field gradients, 2 runs (4 atoms, spin-polarised): 37 s (8,000 k-points) and 75 s (21,168 k-points) on 16 vCPUs (AMD EPYC).", "r²SCAN single point (4 atoms, 4,608 k-points, spin-polarised): 71 s on 4 vCPUs (AMD EPYC).", "Together these used 35 vCPU-minutes."]}}